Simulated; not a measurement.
{"formula": "ZrTiCu2", "space_group": "P4/mmm", "property": "relaxed structure and formation energy", "method": {"name": "r²SCAN", "program": "dft", "known_error": "On alloys and other crystals with few anions or none in our tests, it missed measured formation enthalpies by 0.05 eV per atom and volumes by 1.5% on average. Its competing phases and elements may have used any of our builds. Put on one zero, their energies agreed within 0.13 meV per atom in nine of ten, but about one magnetic run in fifty ended in another state."}, "notes": ["A learned potential took the relaxation's first steps, and DFT finished it. No distortion of lower symmetry was looked for, except any that an order of spins or orbitals brings, so the crystal may be unstable against one.", "The hull is built from a list of measured and predicted phases of these elements, in the same method. Most of those were relaxed by a learned potential and then loosely by DFT, which in a few left the potential's cell as it was.", "In our tests the cohesive energies of 22 transition metals missed by 0.4 eV per atom on average, and a compound carries its elements' errors in proportion.", "The states at the Fermi level are averaged over about 0.1 eV.", "The formation energy is relative to ω-Zr (lower in r²SCAN than its usual form), ω-Ti (lower in r²SCAN than its usual form) and fcc Cu.", "Our list of phases has no other structure of this formula, so none was compared.", "r²SCAN can give a metal moments that are too large, or that the real one lacks, and can choose the wrong order."], "values": {"formation_energy_eV_per_atom": -0.103, "energy_above_hull_meV_per_atom": 56, "cohesive_energy_eV_per_atom": 4.64, "band_gap_eV": 0.0, "states_at_fermi_level_per_eV_per_atom": 0.52, "unenhanced_sommerfeld_coefficient_mJ_per_K2_per_mol_of_atoms": 1.23, "density_g_per_cm3": 6.99, "volume_Å3_per_atom": 15.81, "magnetic_order": "ferromagnetic", "kind_of_order_is_decided_in_this_method": true, "net_moment_μB_per_formula_unit": 1.7, "dimensions_of_bonding": 3, "is_polar": false, "nearest_neighbours_Å": {"Ti–Cu": 2.61, "Zr–Cu": 2.88}, "neighbours": {"Zr": "8 Cu at 2.88 Å, 4 Zr at 3.13 Å and 2 Ti at 3.22 Å", "Ti": "8 Cu at 2.61 Å, 4 Ti at 3.13 Å and 2 Zr at 3.22 Å", "Cu": "4 Ti at 2.61 Å, 5 Cu (1 at 2.77 and 4 at 3.13 Å) and 4 Zr at 2.88 Å"}, "lowest_mixture_of_other_formulas": [{"formula": "Zr7Cu10", "space_group": "Cmce", "share_of_atoms": 0.607, "formation_energy_eV_per_atom": -0.183, "structure_is_from": "the Materials Project"}, {"formula": "Ti2Cu", "space_group": "I4/mmm", "share_of_atoms": 0.321, "formation_energy_eV_per_atom": -0.117, "structure_is_from": "the Materials Project"}, {"formula": "TiCu", "space_group": "P4/nmm", "share_of_atoms": 0.071, "formation_energy_eV_per_atom": -0.143, "structure_is_from": "the Materials Project"}], "energy_above_that_mixture_meV_per_atom": 56}, "structure": {"cell": {"a": 3.132, "c": 6.447}, "sites": [["Zr", "1a", 0, 0, 0], ["Ti", "1b", 0, 0, 0.5], ["Cu", "2h", 0.5, 0.5, 0.2851]], "relaxed_in": "r²SCAN", "before_relaxation": {"source": "a calculated one from the Alexandria database", "space_group": "P4/mmm", "cell": {"a": 3.125, "c": 6.571}, "sites": [["Zr", "1a", 0, 0, 0], ["Ti", "1b", 0, 0, 0.5], ["Cu", "2h", 0.5, 0.5, 0.2844]]}}, "run_times": {"relaxation_and_ground_state": ["The learned potential PET-MAD, first guess at the structure, which DFT may not use (4 atoms): 13 s on 4 vCPUs (AMD EPYC).", "r²SCAN single point, 10 runs: from 7 s (4 atoms, 486 k-points, light settings) to 55 s (8 atoms, 256 k-points, spin-polarised, light settings) on 4 vCPUs (Intel Xeon), summing to 4.0 min.", "r²SCAN single point, 3 runs (spin-polarised): from 13 s (16 atoms, 128 k-points, light settings) to 85 s (16 atoms, 864 k-points) on 16 vCPUs (Intel Xeon), summing to 2.0 min.", "r²SCAN relaxation (4 atoms, 576 k-points, spin-polarised, 5 steps): 22 s on 4 vCPUs (Intel Xeon).", "r²SCAN relaxation, 5 runs (spin-polarised): from 14 s (4 atoms, 3,150 k-points, 4 steps) to 2.2 min (16 atoms, 864 k-points, 5 steps) on 16 vCPUs, summing to 3.4 min.", "r²SCAN single point, 4 runs (spin-polarised, light settings): from 33 s (8 atoms, 243 k-points) to 1.9 min (16 atoms, 128 k-points) on 4 vCPUs (Intel Xeon), summing to 4.5 min.", "r²SCAN single point with band energies (4 atoms, 3,456 k-points, bands at 306 k-points, spin-polarised): 14 s on 16 vCPUs (Intel Xeon).", "Together these used 2.1 vCPU-hours."]}}